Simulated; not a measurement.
{"formula": "FeCoSn4", "space_group": "I422", "property": "surface energy and work function", "of": {"face": "(1 1 0)", "terminations": ["half a plane of Sn, with Sn at 1.50 Å and FeCo at 2.34 Å beneath it as cut", "half a plane of Sn, with Sn at 1.50 Å and FeCo at 2.34 Å beneath it as cut"]}, "method": {"name": "r²SCAN on a slab", "program": "dft", "known_error": "In our r²SCAN tests on four faces of Fe and Ni, work functions were 0.25 to 1.0 eV too low, and Fe's mean surface energy matched measurement; other magnets' are untested."}, "notes": ["The slab was started in the crystal's magnetic order, and no other was tried at the face.", "The surface stress is rough: in our test on one face of a metal, it went from 0.8 to 1.9 N/m with the mesh and the thickness.", "The moments are sizes, for each element's outermost atoms, however deep those lie. Each is within a sphere whose radius is about 0.4 of its atom's shortest bond, so a change in that bond at the face changes the value by that alone.", "The cut leaves half of one plane on each side, and a face that ends in a whole plane can have very different values.", "The cut breaks 40.6 Sn–Sn (3.00 to 3.47 Å), 8.1 Co–Sn (2.81 Å) and 8.1 Fe–Sn (2.81 Å) bonds per nm², for the two new faces together.", "The slab's two sides end in the same planes, but their atoms may lie differently, so its energy and stress are their means, and any pair of numbers has one for each.", "The slab is bare and stoichiometric. A learned potential (PET-OMat) chose its cut and starting positions, from which r²SCAN relaxed it, with its middle held. A reconstruction may have been missed, and no other thickness was tried.", "The values leave out spin–orbit coupling.", "The remaining notes are on the crystal's structure and ground state.", "r²SCAN puts the magnetic metals Cr, Fe and Co too low in energy beside many of their compounds, so one that has been made can seem unstable, most of all where that element is among its competing phases. r²SCAN puts grey tin, the reference for Sn, about 0.1 eV per atom too far below white tin, the metal (against the real difference in Mehl et al., arXiv:2010.07168). So a metal's formation energy can be about 0.1 eV too high for each Sn atom, as our fit to measured intermetallics also finds, with a wide scatter. That changes its energy above the hull only where elemental Sn is a competing phase.", "r²SCAN can give a metal moments that are too large, or that the real one lacks, and can choose the wrong order."], "caution": "Some of these results are doubtful; see the notes after them.", "values": {"mean_surface_energy_J_per_m2": 0.59, "work_function_eV": [4.6, 4.59], "mean_tensile_surface_stress_averaged_over_directions_N_per_m": 2.1, "outer_atoms_move_out_from_slab_middle_A": [{"Sn": -0.06}, {"Sn": -0.04}], "moment_within_spheres_of_topmost_atoms_μB": [{"Fe": 2.57, "Co": 1.33}, {"Fe": 2.71, "Co": 1.29}], "their_moment_within_spheres_in_the_crystal_μB": [{"Fe": 2.53, "Co": 1.33}, {"Fe": 2.53, "Co": 1.33}]}, "structure": {"cell": {"a": 6.556, "c": 5.312}, "sites": [["Fe", "2a", 0, 0, 0], ["Co", "2b", 0, 0, 0.5], ["Sn", "8j", 0.3375, 0.8375, 0.25]], "relaxed_in": "r²SCAN", "starting_structure": "a calculated one from the Materials Project", "slab": {"atoms": 48, "thickness_A": 18.5, "surface_cell": {"a": 5.35, "b": 9.22, "gamma": 90.4}}}, "ground_state": {"method": "r²SCAN", "program": "dft", "energy_above_hull_meV_per_atom": 213, "magnetic_order": "antiferromagnetic"}, "notes_on_the_results": {"notes": ["Relaxing moves Sn atoms by up to 1.1 Å, so the values are of a face that has rearranged, and may no longer end as it was cut.", "Another cut of this face gives 0.65 J/m², as the mean of its two sides.", "Another cut of this face gives 0.66 J/m².", "The remaining notes are on the crystal's structure and ground state.", "In its magnetic order, a distortion shifts atoms by up to 0.02 Å, which is averaged out in the structure that is given."]}, "run_times": {"this_property": ["The learned potential PET-OMat, first guess at the structure, which DFT may not use (24 atoms): 8 s on 4 vCPUs (AMD EPYC).", "The learned potential PET-OMat, screening and relaxations of candidate slabs, 3 runs (at most 96 atoms): from 59 s (1 face) to 2.8 min (8 faces) on 16 vCPUs (AMD EPYC), summing to 4.9 min.", "r²SCAN relaxation in a fixed cell, 6 runs (spin-polarised, cell with vacuum): from 2.7 min (24 atoms, 49 k-points, 5 steps) to 15 min (48 atoms, 28 k-points, 15 steps) on 16 vCPUs (AMD EPYC), summing to 58 min.", "r²SCAN single point, 8 runs (spin-polarised): from 3.1 min (24 atoms, 121 k-points, cell with vacuum) to 13 min (72 atoms, 33 k-points, cell with vacuum) on 16 vCPUs, summing to 57 min.", "r²SCAN single point (24 atoms, 484 k-points, spin-polarised): 10 min on 4 vCPUs (Intel Xeon Platinum 8259CL).", "r²SCAN single point, 2 runs (spin-polarised): 16 s (48 atoms, 264 k-points) and 27 s (24 atoms, 660 k-points) on one H100 GPU.", "Together these used 33 vCPU-hours and 43 s of an H100.", "These runs were for 6 cuts of its faces together."]}}